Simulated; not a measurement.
{"formula": "NaSrSb", "space_group": "P-62m", "property": "relaxed structure and formation energy", "method": {"name": "r²SCAN+rVV10", "program": "dft"}, "notes": ["A learned potential took the relaxation's first steps, and DFT finished it. No distortion of lower symmetry was looked for, except any that an order of spins or orbitals brings, so the crystal may be unstable against one.", "The values with spin–orbit coupling rest on a further run, with no atom moved. All the others leave it out.", "The hull is built from a list of measured and predicted phases of these elements, in the same method. Most of those were relaxed by a learned potential and then loosely by DFT, which in a few left the potential's cell as it was.", "A label such as Sb1 counts that element's sites, in the structure's order.", "The formation energy is relative to bcc Na, fcc Sr (ferromagnetic in r²SCAN+rVV10, unlike the real metal; the moments lower that metal by about 8 meV per Sr atom) and rhombohedral Sb.", "The gap in r²SCAN+rVV10 is typically 20 to 30% too narrow, by our tests.", "With spin–orbit coupling a gap in r²SCAN+rVV10 is usually too narrow, so it needn't be nearer the real one than the gap without."], "values": {"formation_energy_eV_per_atom": -1.029, "energy_above_hull_meV_per_atom": 0, "cohesive_energy_eV_per_atom": 2.99, "band_gap_eV": 1.41, "gap_is_direct": true, "least_direct_gap_eV": 1.41, "density_g_per_cm3": 4.09, "volume_Å3_per_atom": 31.46, "magnetic_order": "none", "formation_energy_with_spin_orbit_eV_per_atom": -1.029, "band_gap_with_spin_orbit_eV": 1.28, "least_direct_gap_with_spin_orbit_eV": 1.28, "dimensions_of_bonding": 3, "is_polar": false, "nearest_neighbours_Å": {"Na–Sb": 3.13, "Sr–Sb": 3.43}, "neighbours": {"Na": "4 Sb (2 at 3.13 and 2 at 3.18 Å), 2 Na at 3.43 Å and 6 Sr (2 at 3.70 and 4 at 3.85 Å)", "Sr": "5 Sb (1 at 3.43 and 4 at 3.46 Å) and 6 Na (2 at 3.70 and 4 at 3.85 Å)", "Sb1": "6 Na at 3.13 Å and 3 Sr at 3.43 Å", "Sb2": "3 Na at 3.18 Å and 6 Sr at 3.46 Å"}, "lowest_mixture_of_other_formulas": [{"formula": "Na4SrSb2", "space_group": "R-3m", "share_of_atoms": 0.583, "formation_energy_eV_per_atom": -0.732, "structure_is_from": "Alexandria"}, {"formula": "Sr3Sb2", "space_group": "Pnma", "share_of_atoms": 0.417, "formation_energy_eV_per_atom": -1.257, "structure_is_by_analogy": true}], "energy_above_that_mixture_meV_per_atom": -79}, "structure": {"cell": {"a": 8.21, "c": 4.85}, "sites": [["Na", "3f", 0.241, 0, 0], ["Sr", "3g", 0.5819, 0, 0.5], ["Sb", "1b", 0, 0, 0.5], ["Sb", "2c", "1/3", "2/3", 0]], "relaxed_in": "r²SCAN+rVV10", "before_relaxation": {"source": "a calculated one, made by putting other elements into a structure from the Materials Project or the Crystallography Open Database and relaxing it with the learned potential PET-OMat", "space_group": "P-62m", "cell": {"a": 8.29, "c": 4.89}, "sites": [["Na", "3f", 0.2418, 0, 0], ["Sr", "3g", 0.584, 0, 0.5], ["Sb", "1b", 0, 0, 0.5], ["Sb", "2c", "1/3", "2/3", 0]]}}, "notes_on_the_results": {"notes": ["Another structure of this formula, one built by analogy with a form of LiSrSb, in space group Pnma, lies 7 meV per atom above the crystal.", "The relaxed crystal is itself among the listed phases, one built by analogy with a form of NaSrAs.", "No moments survive from a start with parallel spins.", "The band gap is direct, at Γ."], "on_the_method": {"known_error": "On compounds with a large volume per atom in our tests, it missed measured formation enthalpies by 0.06 eV per atom and volumes by 1.7% on average. Its competing phases and elements may have used any of our builds. Put on one zero, their energies agreed within 0.13 meV per atom in nine of ten, but about one magnetic run in fifty ended in another state."}}, "run_times": {"relaxation_and_ground_state": ["The learned potential PET-MAD, first guess at the structure, which DFT may not use (9 atoms): 14 s on 4 vCPUs (AMD EPYC).", "r²SCAN+rVV10 single point, 3 runs (9 atoms): from 6 s (36 k-points) to 12 s (200 k-points) on 4 vCPUs (AMD EPYC), summing to 28 s.", "r²SCAN+rVV10 relaxation (9 atoms, 45 k-points, 5 steps): 12 s on 4 vCPUs (AMD EPYC).", "r²SCAN+rVV10 single point with band energies, 2 runs (9 atoms, 45 k-points): 6 s (bands at 3 k-points) and 27 s (bands at 49 k-points) on 4 vCPUs.", "r²SCAN+rVV10+SOC single point with band energies, 2 runs (9 atoms, 36 k-points): 7 s (with a search for the band edges over many further k-points) and 9 s (bands at 8 k-points) on 16 vCPUs.", "Together these used 10 vCPU-minutes."]}}